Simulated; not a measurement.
{"material": "amorphous SiO₂/largely crystalline HfO₂ with an oxide layer of 75% Sr and 25% Lu", "family": "dipole layers between amorphous silica and largely crystalline hafnia", "design": {"dopant": "Sr", "codopant": "Lu", "share": 25}, "added_cations_1e14_per_cm2": {"Lu": 1.81, "Sr": 5.44}, "method": "Learned potentials made this structure. NEP89 quenched the two films, and PET-MAD relaxed them, and then, with every mass set to 25 u, melted the middle of the stack at 5000 K, held it at 3200 K for 4.5 ps, cooled it to 1400 K in 9 ps and then to 100 K, and relaxed it. r²SCAN at 500 eV (PAW, Γ point, dipole correction) then relaxed it for up to 12 steps, towards 0.12 eV/Å. Atoms tagged 0 stayed where the potentials put them, and those tagged 2 moved as one body. The undoped stacks' and crystalline oxides' values were calculated beforehand in the DFT code, with the same PAW files. A threshold shift is the vacuum step of a blank, which is the same stack with a layer of HfO₂, less this stack's.", "check_against_measurements": "This method missed its check: for six elements, differences between mean shifts were 0.32 V off, where 0.25 was allowed and predicting no change gives 0.44. That supports a large change's direction, and not its size. The other quantities are unchecked. No measured shift was compared for Lu. Measured with Sr alone, in other stacks: the most negative of five caps of unknown dose (Kirsch et al., Applied Physics Letters, 2008), whose shifts were 0.25 to 0.6 V in size (Sivasubramani et al., VLSI Symposium 2007).", "limits": "There is no silicon channel, gate metal or fixed charge, and the layer was put at the interface by hand. The potentials have no explicit long-range electrostatics. PET-MAD's energies favour large dipoles more than r²SCAN's do, so it probably exaggerates differences between layers. The slab's free faces can set its gap. The melt's height is fixed by an assumed volume for each oxide, which the added thickness mostly repeats.", "note": "This is one small glass. Its step scatters from glass to glass by 0.6 to 1.2 V, depending on the layer, so only the mean of many is a prediction. A state's shares are as the DFT code divides it among the atoms, and another division would give other shares.", "zero_of_the_shifts": "The blank only adds HfO₂ to HfO₂, which should shift nothing, yet its vacuum step lies 0.26 ± 0.05 V from that of the stack with no layer, for an unknown cause. So the zero of these shifts is unsure by about that much, and those from the blank were mostly more negative than the measured ones.", "threshold_shift_of_all_cells_V": {"mean": -1.041, "standard_error": 0.085, "cells": 128, "mean_from_the_stack_with_no_layer": -0.776}, "r2SCAN": {"vacuum_step_hafnia_less_silica_eV": -0.433, "slab_gap_eV": 4.454, "highest_filled_state_shares": {"O": 0.94, "Si": 0.0, "Hf": 0.04, "Sr": 0.01, "Lu": 0.01}, "lowest_empty_state_shares": {"O": 0.61, "Si": 0.15, "Hf": 0.16, "Sr": 0.07, "Lu": 0.01}, "threshold_shift_V": -1.244, "largest_force_left_eV_per_angstrom": 1.108, "dopants": {"Lu": {"effective_coordination_number": 5.93, "oxygen_bond_angstrom": 2.261, "share_of_its_oxygens_on_Si": 0.45, "share_of_its_oxygens_on_Hf": 0.55}, "Sr": {"effective_coordination_number": 4.96, "oxygen_bond_angstrom": 2.496, "share_of_its_oxygens_on_Si": 0.56, "share_of_its_oxygens_on_Hf": 0.48}}, "Si_O_Si_bridges": 43, "oxygens_on_one_Si": 10, "O_O_bonds": 0}, "structure_from_the_learned_potentials": {"cell_angstrom": [10.5, 10.5, 29.0], "elements": "O O O O Si O O Si Si Si O O Si O O O O Si Si O O O O O Si Si O Si O O O O O Si Si Si O Si Si Si Si O O O O O O Si O O O O O O O O O O Si Si Si O O Si O O Si O O O Si O O O Hf O O Hf O O O Hf O O Hf O Hf Hf O O O O Hf Hf Hf O O O Hf Hf O O O O O O O Hf Hf Hf Hf O O Hf Hf O O O O Hf O O Hf Hf O Hf O Hf O O O Hf O O O O O O Hf O O O O O O Sr Lu Lu O O O Sr Sr Sr Sr O O O O Sr O", "tags": "01001011111001110110111010011010100000000111001001101010000100000110111021211212122221222112111221122222221111111222111112112112121212122222121111111111111111111", "positions_angstrom": [[6.782, 2.084, 7.451], [8.073, 8.283, 10.879], [2.41, 1.189, 8.248], [6.141, 0.869, 5.211], [1.27, 5.262, 12.29], [6.708, 7.78, 6.48], [7.773, 8.429, 13.482], [9.594, 2.423, 10.993], [10.425, 5.108, 9.766], [6.965, 8.488, 12.152], [0.626, 1.768, 14.933], [4.824, 8.987, 5.332], [7.979, 6.825, 6.898], [6.158, 9.925, 11.918], [4.281, 6.178, 9.977], [1.058, 5.835, 10.731], [10.348, 5.186, 8.133], [2.521, 0.535, 9.746], [8.161, 7.094, 9.721], [9.706, 1.882, 7.854], [2.184, 1.832, 10.676], [1.768, 6.583, 13.227], [9.156, 5.999, 10.304], [5.014, 4.557, 7.648], [5.287, 10.092, 10.527], [10.426, 5.354, 6.518], [1.465, 5.712, 6.066], [10.113, 1.277, 13.732], [1.952, 9.511, 9.393], [2.702, 5.34, 8.344], [10.428, 3.554, 10.155], [10.083, 3.88, 5.961], [10.423, 2.007, 12.332], [9.359, 0.531, 8.688], [7.016, 2.098, 5.838], [4.957, 0.007, 5.939], [5.346, 5.989, 5.39], [6.513, 0.741, 8.308], [1.21, 9.049, 7.972], [5.143, 7.518, 5.999], [9.977, 2.309, 6.307], [6.703, 6.434, 9.616], [2.057, 8.325, 15.186], [2.404, 4.122, 12.137], [9.336, 6.486, 6.022], [7.905, 10.429, 8.327], [3.781, 0.016, 10.652], [2.366, 6.455, 7.216], [0.948, 1.643, 5.972], [5.348, 8.668, 9.751], [6.026, 0.871, 9.835], [7.331, 5.355, 7.087], [1.886, 5.643, 15.788], [8.602, 1.874, 5.498], [3.985, 3.633, 9.979], [1.222, 7.476, 7.762], [6.362, 3.542, 5.438], [3.753, 7.246, 6.862], [2.174, 0.802, 6.652], [5.462, 7.15, 10.337], [5.979, 4.816, 6.368], [10.334, 9.829, 8.247], [5.356, 10.391, 7.537], [4.13, 4.898, 8.964], [1.809, 9.721, 6.624], [5.802, 7.353, 11.919], [3.231, 2.963, 11.332], [3.577, 0.885, 5.832], [9.607, 0.941, 10.212], [4.257, 2.378, 12.402], [1.373, 6.898, 14.85], [8.545, 7.534, 8.217], [7.643, 5.592, 21.962], [9.106, 10.478, 16.505], [2.391, 6.711, 22.259], [2.337, 6.851, 20.155], [8.22, 4.539, 17.093], [9.393, 1.46, 22.26], [8.108, 2.894, 11.17], [7.641, 8.118, 21.77], [6.08, 4.152, 19.099], [4.141, 4.127, 23.359], [4.133, 2.871, 21.776], [5.891, 8.084, 23.722], [2.391, 1.462, 22.26], [8.095, 7.06, 17.999], [5.893, 6.71, 22.254], [4.14, 9.376, 23.357], [2.394, 5.277, 23.789], [7.717, 1.764, 18.098], [9.484, 9.314, 19.852], [0.638, 8.118, 21.773], [7.754, 8.068, 19.662], [2.402, 0.371, 18.469], [4.172, 3.221, 19.474], [5.894, 5.276, 23.782], [0.639, 2.868, 21.778], [4.448, 9.632, 18.472], [5.836, 0.534, 18.288], [5.892, 1.46, 22.259], [9.392, 2.832, 23.73], [2.389, 8.084, 23.728], [5.891, 0.024, 23.785], [2.392, 0.026, 23.786], [4.141, 0.345, 21.967], [7.641, 2.868, 21.775], [9.318, 4.165, 19.782], [9.469, 5.601, 18.372], [7.657, 2.998, 19.699], [0.674, 3.043, 19.579], [3.969, 8.015, 19.64], [3.552, 7.131, 17.892], [6.077, 3.291, 15.717], [0.641, 9.373, 23.357], [7.642, 9.372, 23.356], [9.392, 0.023, 23.787], [0.534, 4.274, 17.836], [0.634, 1.553, 18.234], [5.87, 7.277, 20.062], [9.425, 0.278, 18.477], [9.433, 6.813, 20.151], [7.642, 0.343, 21.968], [2.312, 5.547, 17.857], [6.127, 4.86, 16.967], [9.391, 8.081, 23.725], [0.7, 8.197, 19.607], [4.033, 4.364, 17.525], [7.643, 4.126, 23.355], [5.9, 1.716, 20.089], [9.39, 5.275, 23.784], [5.946, 0.411, 16.281], [0.642, 4.124, 23.362], [2.415, 1.754, 20.096], [5.89, 2.835, 23.727], [2.373, 9.387, 19.866], [0.642, 0.341, 21.967], [0.644, 5.59, 21.968], [2.39, 2.835, 23.732], [9.394, 6.709, 22.255], [4.133, 8.12, 21.773], [9.363, 1.658, 20.123], [4.141, 5.594, 21.968], [7.314, 9.75, 18.692], [0.605, 6.823, 18.105], [8.581, 1.784, 14.135], [4.286, 8.525, 16.091], [0.782, 10.09, 15.741], [7.583, 1.701, 15.96], [2.689, 0.252, 16.468], [10.333, 10.159, 13.716], [4.097, 1.77, 18.121], [3.752, 2.341, 15.647], [6.566, 2.029, 12.488], [10.253, 4.134, 15.236], [8.086, 8.057, 15.812], [5.982, 6.568, 16.101], [0.693, 9.595, 17.982], [10.254, 7.103, 14.966], [10.426, 4.85, 13.013], [10.093, 8.006, 12.582], [2.416, 4.233, 19.546]]}, "structure_after_r2SCAN": {"cell_angstrom": [10.5, 10.5, 29.0], "elements": "O O O O Si O O Si Si Si O O Si O O O O Si Si O O O O O Si Si O Si O O O O O Si Si Si O Si Si Si Si O O O O O O Si O O O O O O O O O O Si Si Si O O Si O O Si O O O Si O O O Hf O O Hf O O O Hf O O Hf O Hf Hf O O O O Hf Hf Hf O O O Hf Hf O O O O O O O Hf Hf Hf Hf O O Hf Hf O O O O Hf O O Hf Hf O Hf O Hf O O O Hf O O O O O O Hf O O O O O O Sr Lu Lu O O O Sr Sr Sr Sr O O O O Sr O", "tags": "01001011111001110110111010011010100000000111001001101010000100000110111021211212122221222112111221122222221111111222111112112112121212122222121111111111111111111", "positions_angstrom": [[6.782, 2.084, 7.451], [8.105, 8.297, 10.821], [2.41, 1.189, 8.248], [6.141, 0.869, 5.211], [1.476, 5.287, 12.138], [6.708, 7.78, 6.48], [7.912, 8.29, 13.422], [9.661, 2.488, 10.934], [10.525, 5.112, 9.737], [7.056, 8.465, 12.136], [0.055, 1.442, 14.854], [4.824, 8.987, 5.332], [7.979, 6.825, 6.898], [6.182, 9.863, 11.939], [4.334, 6.149, 9.991], [1.255, 5.815, 10.577], [10.348, 5.186, 8.133], [2.562, 0.483, 9.728], [8.211, 7.073, 9.722], [9.706, 1.882, 7.854], [2.215, 1.75, 10.685], [2.165, 6.569, 12.931], [9.32, 6.082, 10.316], [5.014, 4.557, 7.648], [5.346, 10.028, 10.538], [10.426, 5.354, 6.518], [1.465, 5.712, 6.066], [10.072, 0.923, 13.336], [1.97, 9.481, 9.374], [2.702, 5.34, 8.344], [10.582, 3.552, 10.1], [10.083, 3.88, 5.961], [10.462, 2.139, 12.319], [9.359, 0.531, 8.688], [7.016, 2.098, 5.838], [4.957, 0.007, 5.939], [5.346, 5.989, 5.39], [6.513, 0.741, 8.308], [1.21, 9.049, 7.972], [5.143, 7.518, 5.999], [9.977, 2.309, 6.307], [6.784, 6.34, 9.656], [2.754, 8.155, 14.91], [2.43, 3.996, 12.135], [9.336, 6.486, 6.022], [7.905, 10.429, 8.327], [3.83, -0.056, 10.601], [2.366, 6.455, 7.216], [0.948, 1.643, 5.972], [5.433, 8.611, 9.742], [6.055, 0.837, 9.847], [7.331, 5.355, 7.087], [2.25, 5.497, 15.41], [8.602, 1.874, 5.498], [3.981, 3.599, 9.948], [1.222, 7.476, 7.762], [6.362, 3.542, 5.438], [3.753, 7.246, 6.862], [2.174, 0.802, 6.652], [5.541, 7.097, 10.351], [5.979, 4.816, 6.368], [10.334, 9.829, 8.247], [5.356, 10.391, 7.537], [4.13, 4.898, 8.964], [1.809, 9.721, 6.624], [5.894, 7.308, 11.927], [3.28, 2.872, 11.305], [3.577, 0.885, 5.832], [9.631, 0.992, 10.199], [4.31, 2.288, 12.376], [1.89, 6.844, 14.567], [8.545, 7.534, 8.217], [8.086, 5.238, 21.531], [9.432, 9.953, 16.145], [2.834, 6.358, 21.828], [2.793, 6.496, 19.684], [8.821, 4.232, 16.556], [9.836, 1.106, 21.829], [8.211, 3.064, 11.054], [8.084, 7.765, 21.339], [6.606, 3.776, 18.604], [4.584, 3.774, 22.928], [4.576, 2.517, 21.344], [6.334, 7.73, 23.29], [2.834, 1.109, 21.829], [8.409, 6.559, 17.672], [6.336, 6.356, 21.822], [4.584, 9.023, 22.926], [2.837, 4.924, 23.357], [8.175, 1.395, 17.649], [9.891, 8.944, 19.407], [1.081, 7.764, 21.341], [8.16, 7.688, 19.257], [2.829, 0.053, 17.996], [4.674, 2.895, 19.025], [6.338, 4.922, 23.351], [1.082, 2.515, 21.346], [4.842, 9.331, 18.001], [6.278, 0.199, 17.858], [6.335, 1.106, 21.827], [9.835, 2.479, 23.299], [2.832, 7.731, 23.297], [6.334, -0.33, 23.354], [2.836, -0.328, 23.355], [4.584, -0.008, 21.535], [8.084, 2.514, 21.343], [9.79, 3.775, 19.364], [9.945, 5.233, 17.982], [8.135, 2.589, 19.28], [1.164, 2.7, 19.159], [4.407, 7.707, 19.193], [4.057, 6.813, 17.446], [6.694, 2.927, 15.204], [1.084, 9.02, 22.926], [8.085, 9.019, 22.924], [9.835, -0.331, 23.356], [1.049, 3.943, 17.436], [1.019, 1.214, 17.847], [6.285, 6.925, 19.661], [9.855, -0.086, 18.063], [9.888, 6.46, 19.731], [8.085, -0.01, 21.537], [2.818, 5.249, 17.471], [6.718, 4.457, 16.487], [9.834, 7.728, 23.294], [1.135, 7.864, 19.175], [4.533, 4.047, 17.066], [8.086, 3.772, 22.924], [6.358, 1.364, 19.661], [9.834, 4.922, 23.353], [6.323, 0.122, 15.872], [1.085, 3.771, 22.93], [2.862, 1.402, 19.648], [6.334, 2.482, 23.295], [2.801, 9.05, 19.42], [1.085, -0.012, 21.536], [1.087, 5.236, 21.537], [2.833, 2.481, 23.301], [9.837, 6.355, 21.824], [4.576, 7.766, 21.341], [9.772, 1.268, 19.718], [4.584, 5.24, 21.536], [7.68, 9.322, 18.241], [1.035, 6.494, 17.683], [8.445, 0.895, 13.375], [4.961, 8.149, 15.642], [1.109, 9.735, 15.308], [8.125, 1.176, 15.458], [2.909, 0.192, 16.006], [10.827, 9.989, 13.139], [4.562, 1.437, 17.703], [4.393, 1.984, 15.258], [6.67, 2.118, 12.345], [10.79, 3.894, 14.898], [8.572, 7.686, 15.591], [6.501, 6.15, 15.645], [1.124, 9.263, 17.557], [10.856, 7.396, 14.722], [10.556, 5.138, 12.855], [10.234, 7.771, 12.343], [2.917, 3.886, 19.118]]}, "run_times": ["melt and quench of 2 cells with the learned potential PET-MAD, 64 runs (161 atoms): 2,335 to 5,266 s each on 4 vCPUs (AMD EPYC, Intel Xeon).", "r²SCAN relaxation, 128 runs (161 atoms): 110 to 1,275 s each on 16 vCPUs (AMD EPYC, Intel Xeon).", "HSE06 single point, 4 runs (161 atoms): 382 to 676 s each on 16 vCPUs (AMD EPYC)."]}